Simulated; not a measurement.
{"formula": "Pr2(HPO3)3·H2O", "space_group": "P2_1/c", "property": "electric field gradients and quadrupole couplings", "method": {"name": "r²SCAN", "program": "our DFT code", "known_error": "In our tests on 74 crystals, 83 quadrupole couplings of various elements lay typically 10% from the measured ones, and within 25% four times in five, though small ones can be far off."}, "notes": ["The gradients are for atoms at rest. Vzz is the tensor's principal value of largest size. A coupling is the size of eQVzz/h, for the isotope's tabulated quadrupole moment Q (Stone, IAEA, INDC(NDS)-0833, 2021). A site's number counts its element's sites in the structure's order.", "Our tests had no ²H. Where water or a CH₃, NH₃ or NH₄ group turns, a measured coupling is an average, and can be far smaller.", "Any hyperfine field from the 4f moments of Pr is left out.", "The remaining notes are on the crystal's structure and ground state.", "Pr is calculated as trivalent, with its 4f electrons held in the core, so their moment and levels are left out. Its PAW file is pslibrary's, regenerated with an added f projector that was set by agreement with VASP.", "Pr's filled 4f level can really lie above the anions' bands, and narrow the gap greatly.", "The gap in r²SCAN is usually too narrow, unless a real 4f level lies inside it."], "caution": "Some of these results are doubtful; see the notes after them.", "structure": {"cell": {"a": 9.631, "b": 8.044, "c": 13.61, "beta": 113.48}, "sites": [["Pr", "4e", 0.0903, 0.2132, 0.4621], ["Pr", "4e", 0.317, 0.0791, 0.2676], ["H", "4e", 0.1439, 0.7452, 0.3335], ["H", "4e", 0.2788, 0.0714, 0.83], ["H", "4e", 0.3057, 0.7297, 0.5213], ["H", "4e", 0.3607, 0.0308, 0.7516], ["H", "4e", 0.5026, 0.6075, 0.4795], ["P", "4e", 0.0446, 0.6157, 0.3286], ["P", "4e", 0.2679, 0.6951, 0.1], ["P", "4e", 0.4447, 0.2488, 0.0542], ["O", "4e", 0.057, 0.1681, 0.1144], ["O", "4e", 0.061, 0.0883, 0.2897], ["O", "4e", 0.14, 0.0363, 0.8795], ["O", "4e", 0.1444, 0.564, 0.0445], ["O", "4e", 0.1925, 0.6719, 0.6434], ["O", "4e", 0.3361, 0.1893, 0.1053], ["O", "4e", 0.3451, 0.1167, 0.7974], ["O", "4e", 0.3431, 0.1557, 0.453], ["O", "4e", 0.4114, 0.6181, 0.181], ["O", "4e", 0.4179, 0.6599, 0.8707]], "relaxed_in": "r²SCAN", "starting_structure": "a measured one from the Crystallography Open Database"}, "values": {"sites": {"Pr1": {"Vzz_1e21_V_per_m2": null}, "Pr2": {"Vzz_1e21_V_per_m2": null}, "H1": {"Vzz_1e21_V_per_m2": 1.7, "asymmetry": 0.02, "isotope": "2H", "quadrupole_coupling_size_MHz": 0.117, "highest_NQR_line_MHz": 0.089}, "H2": {"Vzz_1e21_V_per_m2": 3.35, "asymmetry": 0.14, "isotope": "2H", "quadrupole_coupling_size_MHz": 0.231, "highest_NQR_line_MHz": 0.182}, "H3": {"Vzz_1e21_V_per_m2": 1.71, "asymmetry": 0.04, "isotope": "2H", "quadrupole_coupling_size_MHz": 0.118, "highest_NQR_line_MHz": 0.09}, "H4": {"Vzz_1e21_V_per_m2": 3.31, "asymmetry": 0.13, "isotope": "2H", "quadrupole_coupling_size_MHz": 0.229, "highest_NQR_line_MHz": 0.179}, "H5": {"Vzz_1e21_V_per_m2": 1.77, "asymmetry": 0.02, "isotope": "2H", "quadrupole_coupling_size_MHz": 0.123, "highest_NQR_line_MHz": 0.093}, "P1": {"Vzz_1e21_V_per_m2": -2.46, "asymmetry": 0.72}, "P2": {"Vzz_1e21_V_per_m2": 2.18, "asymmetry": 0.65}, "P3": {"Vzz_1e21_V_per_m2": 2.57, "asymmetry": 0.64}, "O1": {"Vzz_1e21_V_per_m2": 7.48, "asymmetry": 0.25, "Vzz_axis": "towards a neighbouring P", "isotope": "17O", "quadrupole_coupling_size_MHz": 4.63, "highest_NQR_line_MHz": 1.37}, "O2": {"Vzz_1e21_V_per_m2": 7.14, "asymmetry": 0.35, "Vzz_axis": "towards a neighbouring P", "isotope": "17O", "quadrupole_coupling_size_MHz": 4.42, "highest_NQR_line_MHz": 1.3}, "O3": {"Vzz_1e21_V_per_m2": 7.38, "asymmetry": 0.3, "Vzz_axis": "towards a neighbouring P", "isotope": "17O", "quadrupole_coupling_size_MHz": 4.57, "highest_NQR_line_MHz": 1.35}, "O4": {"Vzz_1e21_V_per_m2": 7.5, "asymmetry": 0.04, "Vzz_axis": "towards a neighbouring P", "isotope": "17O", "quadrupole_coupling_size_MHz": 4.64, "highest_NQR_line_MHz": 1.39}, "O5": {"Vzz_1e21_V_per_m2": 7.35, "asymmetry": 0.39, "Vzz_axis": "towards a neighbouring P", "isotope": "17O", "quadrupole_coupling_size_MHz": 4.55, "highest_NQR_line_MHz": 1.33}, "O6": {"Vzz_1e21_V_per_m2": 7.51, "asymmetry": 0.2, "Vzz_axis": "towards a neighbouring P", "isotope": "17O", "quadrupole_coupling_size_MHz": 4.65, "highest_NQR_line_MHz": 1.38}, "O7": {"Vzz_1e21_V_per_m2": -12.9, "asymmetry": 0.79, "Vzz_axis": "at 87° to the line to its nearest atom, an H", "isotope": "17O", "quadrupole_coupling_size_MHz": 7.99, "highest_NQR_line_MHz": 2.19}, "O8": {"Vzz_1e21_V_per_m2": 7.64, "asymmetry": 0.3, "Vzz_axis": "towards a neighbouring P", "isotope": "17O", "quadrupole_coupling_size_MHz": 4.73, "highest_NQR_line_MHz": 1.39}, "O9": {"Vzz_1e21_V_per_m2": 7.76, "asymmetry": 0.36, "Vzz_axis": "towards a neighbouring P", "isotope": "17O", "quadrupole_coupling_size_MHz": 4.81, "highest_NQR_line_MHz": 1.41}, "O10": {"Vzz_1e21_V_per_m2": 7.75, "asymmetry": 0.14, "Vzz_axis": "towards a neighbouring P", "isotope": "17O", "quadrupole_coupling_size_MHz": 4.8, "highest_NQR_line_MHz": 1.43}}}, "ground_state": {"method": "r²SCAN", "program": "our DFT code", "energy_above_hull_meV_per_atom": 29, "magnetic_order_without_4f_moments": "none"}, "notes_on_the_results": {"notes": ["In 10²¹ V/m², Vzz comes out as −7.82 (asymmetry 0.86) at Pr1 and −11.4 (asymmetry 0.67) at Pr2. That isn't given as a value, since the 4f electrons are frozen as a round shell, which leaves out their own gradient.", "By Löwdin's projections, O10's p orbital along the axis of Vzz holds 1.55 electrons, and the two across it 1.77 each on average; O7's p orbital along the axis of Vzz holds 1.93 electrons, and the two across it 1.57 each on average; O9's p orbital along the axis of Vzz holds 1.56 electrons, and the two across it 1.77 each on average. These counts move charge from anions to cations, so they compare only between sites with like neighbours, and to about 0.03 electron. In our tests such counts followed large changes of a gradient, but not always those of about 10%.", "Where the asymmetry is near 1, Vzz's sign and axis say little."]}, "run_times": {"this_property": ["Our DFT code, r²SCAN single point with electric field gradients (80 atoms, 40 k-points): 45 s on 16 vCPUs (Intel Xeon).", "Our DFT code, r²SCAN single point (80 atoms, 40 k-points): 79 s on 16 vCPUs (Intel Xeon).", "Together these used 33 vCPU-minutes."]}}